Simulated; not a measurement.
{"subject": "Segregation of C as an interstitial to the coincidence interface of Al-terminated θ-CuAl2(001) with N-terminated WC-type TaN(0001)", "series": ["Guests as interstitials at the coincidence interface of Al-terminated θ-CuAl2(001) with N-terminated WC-type TaN(0001), in which the guest changes", "C as an interstitial at the interfaces of CuAl2 (θ phase), in which the other material or the faces that meet changes"], "method": "Plane-wave PAW r²SCAN, at a cutoff of 510 eV, with no spin–orbit coupling, zero-point energy or entropy. The periodic cell has 210 sites and one guest for every 1.08 nm² of the interface, 8.5 Å from its images. Its size is fixed, and its second interface, whose atoms are held, is 13.8 Å away across the CuAl2. The learned potential PET-MAD proposed forms at the interface from 66 starts, and from more in a second search. r²SCAN relaxed 7 of those forms, mostly the likeliest to be lowest. The perfect crystal, in a cell of 96 sites, was searched likewise. Throughout, the perfect crystal included, the guest is an added atom. It may prefer another sort of site, which isn't compared here. A guest beside a vacancy wasn't tried, and a large one may lie lower there. Nor was it tried on the sites of the TaN or inside that, where it may lie lower. Relaxations ran to 0.015 eV/Å, looser than the program's default, on 4 k-points with a Gaussian smearing of 0.25 eV. Each energy is a single point on 24 k-points, at a smearing of 0.15 eV, with a search for lower electronic states, extrapolated to no smearing. In those the program solves a few k-points and interpolates to the rest, which isn't its default, and the search's trials take a coarser mesh. The other cells' meshes are about as dense. The other methods are such single points on r²SCAN's lowest structures, scaled to their own volume of CuAl2: PBEsol (480 eV, lengths × 1.0011) and RPBE (480 eV, lengths × 1.0199). Neighbours are an element's atoms up to 1.25 times as far as its nearest. A Bader charge is left out where the program warned that the basins are ill-defined. A segregation energy is a form's energy less that of the guest's lowest form in the perfect crystal, so a negative one means that the interface binds it. Whether the guest would dissolve or precipitate isn't tested.", "known_errors": "In our tests on 6 cases at interfaces, twice the area moved the lowest segregation energy by 0.04 eV on average (8% of the mean size, and at most 0.11 eV), and the change in the work of separation by 0.07 eV on average (8% of the mean size, and at most 0.18 eV). Harder searches on other potentials found a form over 0.05 eV lower, in the bulk or at the interface, in none of 20 random cases, and on the faces in 4 of 20. None of those tests had a compound wire or SiO2. An added guest in a conducting compound has many forms. ", "lab_check": "Too few measurements could be compared to pass or fail our segregation energies at interfaces. Against the only one, a loosely measured enthalpy at Al's interface with Al₂O₃, r²SCAN bound the guest too weakly, by 57% of the measured size.", "clean_interface": {"method": "r²SCAN", "surface_cells_of_wire_and_partner": [3, 15], "angle_between_their_shortest_lattice_vectors_deg": 15.0, "wire_strain_percent": 0, "partner_principal_strains_percent": [0.1, -3.7], "wire_thickness_A": 13.8, "partner_thickness_A": 9.8, "wire_atoms_in_a_full_layer": 18, "wire_atoms_added_at_the_interface": 15, "wires_outer_layers": [{"atoms": 14, "spacing_from_the_partners_first_layer_A": 1.09}], "pairs_across_the_interface": {"Al-N": {"shortest_A": 1.87, "within_2.3_A": {"pairs_per_nm2": 38.9, "mean_A": 1.99}}, "Al-Ta": {"shortest_A": 2.94, "within_3.49_A": {"pairs_per_nm2": 38.9, "mean_A": 3.05}}, "Cu-N": {"shortest_A": 3.08}}, "work_of_separation_J_m2": 5.45, "parted_face": "The faces keep the interface's own arrangement or number of atoms, so they aren't both perfect.", "work_of_parting_one_layer_within_the_wire_J_m2": 2.54, "found_by": "learned potentials' searches over translations and the number of the wire's formula units, with the lowest forms relaxed in r²SCAN. The orientation and termination were chosen, and the interface was kept sharp.", "antisites": "The clean interface already has Cu on or near sites of the crystal's Al (2.6 to 3.2 Å from the plane) and Al on a site of the crystal's Cu (3.6 Å from the plane). Sites here are named by their atoms in the clean cell. So a guest or vacancy in such an atom's place is really on the other sublattice, and its binding includes that antisite's removal, while the other element in its place restores the crystal's order."}, "in_the_perfect_crystal": [{"form": "interstitial", "r²SCAN": {"nearest_site_of_the_clean_cell_A": 1.79, "guest_to_neighbours_A": {"Al": [1.95, 1.95, 1.96, 1.96]}, "guest_Voronoi_volume_A3": 10.8, "largest_move_of_the_host_A": 0.16, "guest_Bader_charge_e": -2.75}}], "at_the_interface": [{"form": "interstitial, 2.4 Å from the plane", "such_places_per_nm2": 0.93, "r²SCAN": {"nearest_site_of_the_clean_cell_A": 1.76, "guest_to_neighbours_A": {"Al": [1.92, 1.99, 2.02, 2.04]}, "guest_Voronoi_volume_A3": 11.8, "largest_move_of_the_host_A": 0.41, "segregation_energy_eV": -0.53}}, {"form": "interstitial, 2.0 Å from the plane", "such_places_per_nm2": 0.93, "r²SCAN": {"nearest_site_of_the_clean_cell_A": 1.28, "guest_to_neighbours_A": {"Al": [1.95, 2.0, 2.06, 2.06, 2.18]}, "guest_Voronoi_volume_A3": 10.5, "largest_move_of_the_host_A": 0.71, "guest_Bader_charge_e": -3.25, "segregation_energy_eV": -0.49}}, {"form": "interstitial, 2.0 Å from the plane", "such_places_per_nm2": 0.93, "r²SCAN": {"nearest_site_of_the_clean_cell_A": 1.29, "guest_to_neighbours_A": {"Al": [1.93, 1.97, 2.03, 2.04], "Cu": [2.21]}, "guest_Voronoi_volume_A3": 10.3, "largest_move_of_the_host_A": 0.66, "guest_Bader_charge_e": -2.85, "segregation_energy_eV": -0.28}}, {"form": "interstitial, 1.8 Å from the plane", "such_places_per_nm2": 0.93, "r²SCAN": {"nearest_site_of_the_clean_cell_A": 1.63, "guest_to_neighbours_A": {"Al": [1.92, 2.0, 2.03, 2.18], "Cu": [2.0, 2.09]}, "guest_Voronoi_volume_A3": 8.7, "largest_move_of_the_host_A": 0.33, "guest_Bader_charge_e": -2.67, "segregation_energy_eV": -0.17}}, {"form": "interstitial, 2.3 Å from the plane", "such_places_per_nm2": 0.93, "r²SCAN": {"nearest_site_of_the_clean_cell_A": 1.33, "guest_to_neighbours_A": {"Al": [1.93, 2.01, 2.06, 2.16], "Cu": [2.1]}, "guest_Voronoi_volume_A3": 10.9, "largest_move_of_the_host_A": 0.85, "guest_Bader_charge_e": -2.76, "segregation_energy_eV": -0.05}}, {"form": "interstitial, 2.0 Å from the plane", "such_places_per_nm2": 0.93, "r²SCAN": {"nearest_site_of_the_clean_cell_A": 1.21, "guest_to_neighbours_A": {"Al": [1.94, 2.1, 2.14, 2.31], "Cu": [1.98, 2.13]}, "guest_Voronoi_volume_A3": 9.5, "largest_move_of_the_host_A": 0.78, "segregation_energy_eV": -0.03}}], "lowest_form": {"segregation_energy_eV": {"r²SCAN": -0.53, "RPBE": -0.48}, "agreement": "The methods agree on the sign. In r²SCAN and RPBE the interface binds the guest. They span 0.05 eV, or 9% of the largest."}, "cohesion": {"method": "The cell is parted between its two materials by 13 Å of vacuum, with a dipole correction, and relaxed. The change in the work of separation is the guest's energy on the faces less that in its lowest form at the interface (Rice and Wang's measure), so a positive one strengthens it and a negative one embrittles it. This is ideal brittle parting, with no plasticity, and it matters only as far as the guest gathers there. r²SCAN relaxed 8 of the potential's forms on the faces. The two materials stay joined at the cell's second interface.", "lab_check": "This sort missed its lab check, of the sign of a guest's effect on adhesion. With the guest in the lowest form that counted on either face, r²SCAN (in some cases r²SCAN+rVV10) had the right sign in 12 of 13 cases where it lowers a measured adhesion, and in 6 of 11 where it raises one (3 of 11 before we found values on oxides' faces unsound, and stopped counting them). With the guest kept on the wire's face those were 9 of 13 and 9 of 11. Most of the measurements are loose, and a bare face can be far more reactive than a real one.", "doubts": ["Some of these results are doubtful; see the notes after them."], "with_the_guest_on_the_face_of_the_wire": {"form": "added, 0.8 Å beneath the outermost plane of the face of CuAl2, though open to the vacuum", "r²SCAN": {"guest_to_neighbours_A": {"Al": [1.97, 1.97, 2.0, 2.0]}, "largest_move_of_the_host_A": 0.6, "change_in_work_function_eV": 0.0, "segregation_energy_eV": -1.09}, "change_in_work_of_separation_eV_per_guest": {"r²SCAN": -0.56, "RPBE": -0.44}, "at_this_coverage": {"r²SCAN": {"J_m2": -0.08, "percent_of_the_clean_work": -1.5}}, "agreement": "The methods agree on the sign. In r²SCAN and RPBE it lowers the work of separation of the interface. They span 0.12 eV, or 21% of the largest."}, "with_the_guest_on_the_face_of_the_other_material": {"form": "added, 0.4 Å beyond the outermost plane of the face of TaN", "r²SCAN": {"guest_to_neighbours_A": {"N": [1.39, 1.39, 1.39]}, "largest_move_of_the_host_A": 0.46, "guest_Bader_charge_e": 1.2, "change_in_work_function_eV": -0.2, "segregation_energy_eV": -0.34}, "change_in_work_of_separation_eV_per_guest": {"r²SCAN": 0.2, "RPBE": 0.45}, "at_this_coverage": {"r²SCAN": {"J_m2": 0.03, "percent_of_the_clean_work": 0.5}}, "agreement": "The methods agree on the sign. In r²SCAN and RPBE it raises the work of this parting, which isn't the easiest. They span 0.25 eV, or 56% of the largest."}, "notes_on_the_results": {"doubts": ["Relaxed again without the guest, the host of the form on the CuAl2 ends in another form, 0.22 eV below the clean parted cell in r²SCAN. The guest's energies there count from that host. If it takes that form only once the guest has gone, they're too high by as much.", "The clean CuAl2 parts more easily within itself, so this isn't where the joint would break, and its own atoms may also gain by staying on the other face.", "So its faces are metastable, and the value of a guest that disturbs them is unsure by up to about 1.4 eV."]}}, "structure": {"about": "The lowest form at the interface, relaxed in r²SCAN, in Å, from the guest outwards. The interface is normal to z.", "cell": [[6.001, 6.001, 0.0], [-12.001, 6.001, 0.0], [1.585, -1.301, 23.64]], "atoms": "C 0.00 0.00 0.00; Al 0.24 -0.28 1.88; Al 1.25 -1.45 -0.55; Al 0.80 1.61 -0.93; Al -1.62 -0.91 -0.86; Al -2.09 2.23 -0.46; N -0.96 0.91 2.82; Al -0.66 2.60 1.83; Al -2.64 0.62 1.80; Al -1.15 1.01 -2.90; N 1.87 0.09 2.81; N -0.14 -1.91 2.80; Al 2.31 1.72 1.83; Cu -0.77 -3.35 -0.30; Al -1.77 -2.38 1.77; Al 2.10 -0.26 -2.81; Al 3.42 0.86 -0.42; Al 0.14 -2.28 -2.76; Al 3.11 -1.16 1.69; Al 1.11 -3.14 1.70; Cu 0.03 3.92 -0.14; Cu -3.93 -0.16 -0.13; N 1.07 2.86 2.88; N -2.90 -1.12 2.88; Cu 1.06 1.75 -3.71; Cu 2.98 -3.03 -0.13; Cu -1.84 -1.21 -3.70; Cu -3.37 -2.74 -0.13; Cu 3.99 -1.21 -1.49; Ta 0.66 1.30 4.34; Ta -1.34 -0.70 4.34; Cu 1.16 -4.20 -1.49; Al 0.08 3.78 -2.66; Al -3.89 -0.35 -2.62; N 2.68 -2.72 2.90; Ta 1.47 -1.51 4.32; Al 3.12 2.75 -2.53; Al -2.98 2.91 -2.82; Al 0.18 -0.21 -5.03; N -1.69 3.73 2.96; N -3.77 1.64 2.95; Al -4.52 -1.53 1.81; Al 3.13 -3.23 -2.70; N 3.89 2.07 2.90; Ta -2.16 2.11 4.32; Al -4.84 1.75 -1.22; Cu -1.88 4.74 -1.45; Al 5.08 0.89 1.78; N 4.65 -0.72 2.85; N 0.68 -4.69 2.84; Ta 3.46 0.48 4.33; Ta -0.53 -3.50 4.33; Al -5.27 1.24 1.80; Al 5.06 0.84 -2.69; Cu 4.08 -1.22 -3.94; Cu -4.13 4.03 -0.75; Al -0.92 2.75 -5.10; Cu 1.12 -4.24 -3.92; Al -2.88 0.77 -5.09; N -0.94 0.90 5.77; Al 2.11 -2.21 -5.09; Al 4.01 -4.03 1.76; Ta -0.13 4.09 4.38; Ta -4.13 0.08 4.37; Al -1.01 -3.34 -4.93; Al 3.01 0.72 -5.19; N 1.86 0.09 5.76; N -0.14 -1.90 5.77; Ta -3.33 -2.72 4.35; Al 6.10 -0.24 -0.38; Cu 5.46 -2.80 -0.25; Al 2.89 -5.49 -0.35; N -5.71 -0.33 2.94; Cu -4.91 1.73 -3.80; Cu -1.91 4.79 -3.94; Ta 4.26 -2.32 4.35; Al 5.95 -1.91 1.88; Ta 2.28 -4.30 4.35; N 1.06 2.89 5.78; N -2.93 -1.11 5.78; Cu -1.84 -1.15 -6.21; Al -3.95 -2.17 -4.83; Cu -6.64 0.53 -0.13; Cu 1.06 1.90 -6.34; N 2.66 -2.71 5.77; Al 6.05 -2.19 -2.69; N -1.74 3.70 5.79; N -3.74 1.70 5.79; N 5.49 -3.54 2.90; N 3.49 -5.52 2.91; Ta -2.93 4.88 4.34; Ta -4.92 2.89 4.34; N 3.87 2.09 5.77; Al 0.27 -2.11 -7.04; Ta 0.66 1.29 7.23; Ta -1.33 -0.71 7.24; N 4.66 -0.71 5.78; N 0.67 -4.70 5.78; Al -4.02 3.84 -5.03; Al -7.00 0.79 -2.66; Ta 1.46 -1.51 7.23; Al -7.29 -0.77 1.82; Ta 6.26 -0.30 4.36; Al -5.84 -0.29 -4.92; Al -0.86 0.75 -7.59; Cu 4.14 -1.37 -6.35; Cu 1.17 -4.29 -6.30; Ta -2.14 2.09 7.25; Al 5.06 -3.32 -5.00; Al 3.15 -5.18 -5.07; Al 6.15 -0.32 -4.98; Ta 3.46 0.49 7.22; Ta -0.53 -3.51 7.24; Al 7.86 0.01 1.91; N 7.42 -1.46 2.97; Cu -4.91 1.60 -6.31; Al -2.86 2.76 -7.14; N -5.74 -0.30 5.81; Cu -1.87 4.86 -6.33; Ta -6.93 0.88 4.38; Al 3.32 2.77 -7.03; Ta -0.14 4.09 7.26; Ta -4.13 0.10 7.26; Ta -3.33 -2.71 7.23; Al 0.41 4.22 -7.31; Al 8.04 -0.29 -2.77; Al 1.84 0.84 -8.42; N 5.47 -3.51 5.80; N 3.46 -5.51 5.80; Ta 4.27 -2.31 7.25; Ta 2.27 -4.31 7.24; Al -3.47 -0.10 -8.04; N -0.94 0.89 8.67; Al 5.07 0.76 -7.15; N 1.85 0.10 8.64; N -0.14 -1.90 8.67; Al 2.98 -3.05 -7.83; Cu -1.43 -1.58 -8.75; N 1.06 2.89 8.66; N -2.93 -1.10 8.67; Ta -2.94 4.89 7.27; Ta -4.94 2.89 7.26; Cu 1.22 -1.46 -9.14; N 2.66 -2.71 8.66; Cu 3.70 -0.79 -8.75; N 7.46 -1.50 5.79; Ta 6.27 -0.31 7.24; Cu -0.04 2.59 -9.24; N -1.75 3.70 8.70; N -3.74 1.70 8.69; Cu 0.86 -4.01 -8.73; N 3.86 2.10 8.64; Cu -2.41 1.96 -9.25; N 4.66 -0.70 8.66; N 0.65 -4.69 8.66; Al -5.73 3.79 -7.24; Cu 2.22 3.51 -9.08; Ta -6.93 0.89 7.27; Cu -1.72 4.68 -8.79; Ta 0.68 1.30 10.13; Ta -1.32 -0.73 10.16; Al -7.05 0.95 -7.42; Ta 1.50 -1.52 10.13; Cu -5.16 1.69 -8.84; N -5.74 -0.30 8.70; Al -3.66 6.04 -7.76; Al 4.35 1.92 -9.41; Ta -2.14 2.10 10.16; Ta 3.44 0.50 10.07; Cu -4.11 3.86 -9.11; Ta -0.58 -3.49 10.18; N 5.46 -3.50 8.69; N 3.47 -5.52 8.70; Ta -0.13 4.11 10.17; Ta -3.35 -2.70 10.09; Ta -4.15 0.08 10.17; Al 6.14 -0.43 -9.33; Al -1.22 1.00 -11.10; Ta 2.26 -4.33 10.12; Ta 4.23 -2.29 10.15; Al -0.59 -1.85 -11.11; Al 1.86 1.82 -11.01; N 7.46 -1.50 8.70; Al 2.24 -2.67 -11.05; N -0.92 0.89 11.57; N 1.88 0.09 11.50; N -0.06 -1.88 11.56; Al 4.16 -0.40 -11.13; Ta 6.23 -0.26 10.13; Al -2.06 3.87 -11.08; N 1.09 2.90 11.52; Al -4.17 1.72 -11.09; N -2.93 -1.15 11.56; Al -4.92 -1.43 -10.97; N 2.65 -2.79 11.54; N -1.68 3.66 11.51; N -3.71 1.65 11.53; N 3.77 2.09 11.48; N 0.65 -4.64 11.46; N 4.59 -0.64 11.50; Cu -3.61 5.90 -10.33; Ta 5.08 -5.12 10.21; Al -7.12 0.65 -10.28; Cu 6.26 1.38 -10.96; Ta 7.07 -3.10 10.17; N -5.72 -0.29 11.51; Al -6.48 3.26 -10.67; N 3.48 -5.46 11.51; N 5.48 -3.48 11.73; Ta 9.07 -1.12 10.23; N 7.35 -1.48 11.48"}, "notes_on_the_results": {"doubts": ["In PBEsol, at the interface, there's no value. Another form or spin state lies over 0.05 eV below r²SCAN's lowest there, in that method."]}, "run_times": ["relaxations with the learned potential PET-MAD, which propose the guest's sites, 4 runs (96 to 210 atoms): 206 to 733 s each on 16 vCPUs (AMD EPYC, Intel Xeon).", "r²SCAN relaxation, 4 runs (96 to 97 atoms): 94 to 401 s each on 8 vCPUs (AMD EPYC).", "r²SCAN single point, with a search for lower electronic states, in the DFT code, 2 runs (96 to 97 atoms): 359 to 502 s each on 8 vCPUs (AMD EPYC).", "PBEsol stresses of the perfect crystal, for its lattice, in the DFT code (6 atoms): 51 s on 16 vCPUs (AMD EPYC).", "PBEsol single point, with a search for lower electronic states, in the DFT code, 2 runs (96 to 97 atoms): 132 to 186 s each on 8 vCPUs (AMD EPYC, Intel Xeon).", "RPBE stresses of the perfect crystal, for its lattice, in the DFT code (6 atoms): 49 s on 16 vCPUs (AMD EPYC).", "RPBE single point, with a search for lower electronic states, in the DFT code, 2 runs (96 to 97 atoms): 235 to 347 s each on 8 vCPUs (AMD EPYC, Intel Xeon).", "r²SCAN relaxation, 18 runs (210 to 211 atoms): 14 to 51 s each on one H100.", "r²SCAN relaxation, 13 runs (210 to 211 atoms): 368 to 2,235 s each on 16 vCPUs (AMD EPYC, Intel Xeon).", "r²SCAN single point, with a search for lower electronic states, in the DFT code, 7 runs (210 to 211 atoms): 59 to 257 s each on one H100.", "r²SCAN single point, with a search for lower electronic states, in the DFT code, in which at least one calculation stopped for want of memory, 2 runs: 195 to 330 s each on 16 vCPUs (AMD EPYC 9755, Intel Xeon).", "r²SCAN single point, with a search for lower electronic states, in the DFT code, 2 runs (211 atoms): 810 to 1,090 s each on 32 vCPUs (AMD EPYC, Intel Xeon).", "r²SCAN single point, with a search for lower electronic states, in the DFT code, 3 runs (211 atoms): 1,254 to 1,573 s each on 16 vCPUs (AMD EPYC, Intel Xeon, Intel Xeon 6975P-C).", "PBEsol single point, with a search for lower electronic states, in the DFT code, 7 runs (210 to 211 atoms): 34 to 71 s each on one H100.", "RPBE single point, with a search for lower electronic states, in the DFT code, 7 runs (210 to 211 atoms): 33 to 96 s each on one H100."]}